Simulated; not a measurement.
{"formula": "CrMn2InN", "space_group": "P4/mmm", "property": "relaxed structure and formation energy", "method": {"name": "r²SCAN", "program": "dft", "known_error": "On magnetic metals in our tests, it missed measured formation enthalpies by 0.08 eV per atom and volumes by 2% on average. Its competing phases and elements may have used any of our builds. Put on one zero, their energies agreed within 0.13 meV per atom in nine of ten, but about one magnetic run in fifty ended in another state."}, "notes": ["A learned potential took the relaxation's first steps, and DFT finished it. No distortion of lower symmetry was looked for, except any that an order of spins or orbitals brings, so the crystal may be unstable against one.", "The hull is built from a list of measured and predicted phases of these elements, in the same method. Most of those were relaxed by a learned potential and then loosely by DFT, which in a few left the potential's cell as it was.", "In our tests the cohesive energies of 22 transition metals missed by 0.4 eV per atom on average, and a compound carries its elements' errors in proportion.", "The states at the Fermi level are averaged over about 0.1 eV.", "Our list of phases has no other structure of this formula, so none was compared.", "A non-collinear magnetic order, of which none was calculated, may be lower.", "r²SCAN can give a metal moments that are too large, or that the real one lacks, and can choose the wrong order.", "r²SCAN's large moments on Mn made several metals' volumes over 5% too large in our tests."], "structure": {"cell": {"a": 4.082, "c": 4.048}, "sites": [["Cr", "1a", 0, 0, 0], ["Mn", "2e", 0, 0.5, 0.5], ["In", "1c", 0.5, 0.5, 0], ["N", "1b", 0, 0, 0.5]], "relaxed_in": "r²SCAN", "before_relaxation": {"source": "a calculated one from the Alexandria database", "space_group": "P4/mmm", "cell": {"a": 4.029, "c": 3.906}, "sites": [["Cr", "1a", 0, 0, 0], ["Mn", "2e", 0, 0.5, 0.5], ["In", "1c", 0.5, 0.5, 0], ["N", "1b", 0, 0, 0.5]]}}, "values": {"formation_energy_eV_per_atom": -0.315, "energy_above_hull_meV_per_atom": 52, "cohesive_energy_eV_per_atom": 3.74, "band_gap_eV": 0.0, "states_at_fermi_level_per_eV_per_atom": 0.47, "unenhanced_sommerfeld_coefficient_mJ_per_K2_per_mol_of_atoms": 1.1, "density_g_per_cm3": 7.15, "volume_Å3_per_atom": 13.49, "magnetic_order": "antiferromagnetic", "kind_of_order_is_decided_in_this_method": true, "net_moment_μB_per_formula_unit": 0.0, "dimensions_of_bonding": 3, "is_polar": false, "nearest_neighbours_Å": {"Cr–N": 2.02, "Mn–N": 2.04, "Mn–In": 2.87}, "neighbours": {"Cr": "2 N at 2.02 Å (180° apart), 8 Mn at 2.87 Å and 4 In at 2.89 Å", "Mn": "2 N at 2.04 Å (180° apart), 4 Cr at 2.87 Å, 4 In at 2.87 Å and 4 Mn at 2.89 Å", "In": "8 Mn at 2.87 Å and 4 Cr at 2.89 Å [cuboctahedron]", "N": "2 Cr at 2.02 Å and 4 Mn at 2.04 Å [NCr₂Mn₄ octahedron]"}, "lowest_mixture_of_other_formulas": [{"formula": "Mn3In", "space_group": "P6_3/mmc", "share_of_atoms": 0.457, "formation_energy_eV_per_atom": -0.032, "structure_is_by_analogy": true}, {"formula": "CrN", "space_group": "Fm-3m", "share_of_atoms": 0.4, "formation_energy_eV_per_atom": -0.862, "structure_is_from": "the Materials Project"}, {"formula": "Mn2In3", "space_group": "P-3m1", "share_of_atoms": 0.143, "formation_energy_eV_per_atom": -0.052, "structure_is_by_analogy": true}], "energy_above_that_mixture_meV_per_atom": 52}, "notes_on_the_results": {"notes": ["The formation energy is relative to antiferromagnetic bcc Cr, antiferromagnetic δ-Mn (lower in r²SCAN than its usual form), tetragonal In and N₂ molecules.", "In its magnetic order, a distortion shifts atoms by up to 0.05 Å, which is averaged out in the structure that is given. Before that averaging, Cr has 2 N at 2.01 and 2.04 Å."]}, "run_times": {"relaxation_and_ground_state": ["The learned potential PET-OMat, first guess at the structure, which DFT may not use (5 atoms): 11 s on 4 vCPUs (AMD EPYC).", "r²SCAN single point, 14 runs (spin-polarised): from 9 s (5 atoms, 128 k-points) to 70 s (10 atoms, 648 k-points) on 4 vCPUs (Intel Xeon), summing to 7.4 min.", "r²SCAN single point (10 atoms, 6×6×6 k-mesh, spin-polarised, light settings): 5 s on 16 vCPUs (AMD EPYC).", "r²SCAN relaxation, 3 runs (5 atoms, 588 k-points, spin-polarised): from 20 s (2 steps) to 38 s (6 steps) on 4 vCPUs (Intel Xeon), summing to 91 s.", "r²SCAN relaxation, 3 runs (spin-polarised): from 8 s (5 atoms, 1,296 k-points, 4 steps) to 23 s (10 atoms, 294 k-points, 5 steps) on 16 vCPUs, summing to 44 s.", "r²SCAN single point with band energies (10 atoms, 648 k-points, bands at 160 k-points, spin-polarised): 13 s on 16 vCPUs (AMD EPYC).", "Together these used 53 vCPU-minutes."]}}